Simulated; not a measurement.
{"formula": "WMo2Ru5", "space_group": "Fmm2", "property": "optical response and colour of a metal", "method": {"name": "r²SCAN", "program": "dft", "known_error": "In our tests on 21 metals, its reflectance near 633 nm missed the measured one by 4 percentage points in the median, but by 19 to 28 in copper, TiN and AuAl₂, and in an earlier test by 38 in VN."}, "notes": ["The spectrum is that of independent particles, without local fields or spin–orbit coupling. The free electrons' damping isn't calculated, but taken as 0.1 eV. The transitions between bands are smeared by 0.1 eV, and their lifetimes, which would smooth peaks and dips, are left out.", "A reflectance is a flat surface's at normal incidence, and the colour is that of its mirror reflection in daylight. They and ε are means over polarisations. The film is free-standing and has that mean ε, and the sunlight is AM1.5G. The sphere is far smaller than the wavelength, and a value for a range is a mean over photon energy. The dip is the lowest clear local minimum from 390 to 750 nm, and its place is only rough.", "The lowest plasmon is taken as the first energy at which ε₁ rises through zero with an ε₂ under 2, or under 5 if that zero is sharp. The strongest peak of energy loss can lie far higher. Over 8 eV ε₁ often grazes zero, so the plasmon can be many eV wide, and another zero could have counted. Its energy hasn't been tested against measurement."], "structure": {"cell": {"a": 5.524, "b": 8.81, "c": 9.415}, "sites": [["W", "4a", 0, 0, 0], ["Mo", "8c", 0, 0.2351, 0.3202], ["Ru", "4a", 0, 0, 0.4925], ["Ru", "8b", 0.25, 0.25, 0.0672], ["Ru", "8d", 0.2444, 0, 0.7457]], "relaxed_in": "r²SCAN", "starting_structure": "a calculated one from the Alexandria database"}, "values": {"unscreened_plasma_energy_of_free_electrons_eV": 4.87, "least_unscreened_plasma_energy_over_polarisations_eV": 4.48, "polarisation_of_plasmon_and_onset": "along c", "lowest_plasmon_eV": 10.96, "interband_onset_eV": null, "reflectance_percent": {"450 nm": 65, "550 nm": 64, "633 nm": 63, "650 nm": 63}, "permittivity_at_633_nm": {"ε1": 4.6, "ε2": 40}, "dip_in_reflectance": {"wavelength_nm": 620, "reflectance_percent": 63}, "interband_ε2": {"0.5 eV": 123, "0.75 eV": 81, "1 eV": 63, "1.25 eV": 56, "1.5 eV": 42, "2 eV": 40, "3 eV": 31, "5 eV": 14}, "colour_CIELAB": {"L*": 84, "a*": 0, "b*": -1, "C*": 1}, "sunlight_absorbed_by_an_opaque_piece_percent": 32, "daylight_through_a_10_nm_film_percent": 9, "width_of_hyperbolic_range_eV": 0.0, "absorption_of_a_small_sphere_in_water_um2_per_um3": {"400 to 700 nm": 6.9, "700 to 1350 nm": 3.0}, "mean_interband_ε2_from_800_to_2500_nm": 68}, "ground_state": {"method": "r²SCAN", "program": "dft", "energy_above_hull_meV_per_atom": 29, "magnetic_order": "none"}, "notes_on_the_results": {"notes": ["The free electrons' plasma energy is 4.87 eV (4.9 along a, 4.5 along b and 5.2 along c). The plasmon is given for light polarised along c, where the crystal conducts best. That polarisation's ε₁ first rises through zero at 1.14 eV, but with an ε₂ of 48 that is too damped to count as a plasmon. The lowest zero that is sharp, or has little loss, is the plasmon at 10.96 eV.", "For light polarised along c, the ε₂ of the transitions between bands is already over 1 at 0.3 eV, the lowest energy that is looked at, so no onset is given. A clear window, in which it stays under 1 just above the plasmon, is looked for only where the plasmon lies under 5 eV.", "The absorption of a small sphere of it in water has no strong, clear peak between 0.5 and 5 eV, but rises to 28 μm² per μm³ by 5 eV. The sphere's plasmon needs ε₁ near −3.5 and a small ε₂.", "From 1.42 eV to 1.90 eV, ε₁ is negative for one polarisation and positive for another, and that is the widest of several such stretches. But to count as hyperbolic it has to be larger in size than ε₂ in both, and no such range is 0.05 eV wide. Within that stretch it comes nearest at 1.62 eV, where ε is 0.52 + 39i along a, −5.7 + 40i along b and 5.5 + 40i along c."]}, "run_times": {"this_property": ["r²SCAN single point with independent-particle optics (8 atoms, 500 k-points, 139 bands, k·p interpolation between the k-points): 3.6 min on 4 vCPUs (AMD EPYC)."]}}